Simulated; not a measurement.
{"formula": "W2C", "space_group": "Pbcn", "property": "core-level binding energy in X-ray photoemission", "of": {"line": "W 4f7/2"}, "method": {"name": "HSE06 without the valence electrons' spin–orbit coupling, with a core electron lifted to the Fermi level on one atom in a supercell of 48 atoms, and the valence electrons relaxed (ΔSCF)", "program": "dft", "known_error": "In our tests without moments, this calculation in HSE06 put 15 measured lines of elements past Ti too low by 0.4 to 2.8 eV, so only differences between one element's crystals should be set against measurements."}, "notes": ["The energies are the calculation's own, with no measured line to set their scale. In the supercell, the DFT code's search for a lower state of the electrons was off. Satellites, vibrations and surfaces are left out."], "structure": {"cell": {"a": 4.716, "b": 6.079, "c": 5.207}, "sites": [["W", "8d", 0.244, 0.1232, 0.0811], ["C", "4c", 0, 0.3788, 0.25]], "relaxed_in": "r²SCAN", "starting_structure": "a calculated one from the Materials Project"}, "values": {"binding_energy_from_the_fermi_level_eV": 31.72, "counted_from": "the Fermi level"}, "ground_state": {"method": "r²SCAN", "program": "dft", "energy_above_hull_meV_per_atom": 110, "magnetic_order": "none"}, "notes_on_the_results": {"notes": ["The same calculation in plain r²SCAN gives 32.29 eV. Part of that difference is the core's own, and alike in all of the element's crystals."]}, "run_times": {"this_property": ["HSE06 single point (12 atoms, 180 k-points): 1.9 min on 16 vCPUs (AMD EPYC).", "HSE06 ΔSCF core-level binding energy from a ground state and a spin-polarised core-hole run (48 atoms, 45 k-points): 31 min on 32 vCPUs (AMD EPYC).", "r²SCAN single point (12 atoms, 180 k-points): 13 s on 4 vCPUs (AMD EPYC).", "r²SCAN ΔSCF core-level binding energy from a ground state and a spin-polarised core-hole run (48 atoms, 45 k-points): 3.0 min on 16 vCPUs (AMD EPYC).", "Together these used 18 vCPU-hours."]}}